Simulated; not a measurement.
{"formula": "Fr4Br3Cl", "space_group": "Pm-3m", "property": "refractive index and optical absorption", "method": {"name": "r²SCAN+rVV10 by independent particles, moved to HSE06's gap, without excitons, local fields, phonons or spin–orbit coupling", "program": "dft", "known_error": "In our tests on 54 crystals with direct gaps over 1.2 eV, it missed the refractive index measured below the gap by 3% on average, while Abbe numbers were about a quarter too high, and absorption near the edge was often only half the measured."}, "notes": ["The onsets rest on HSE06's gap, which is too narrow in such halides, and leave out excitons, which lower a real edge and so take back part of that error. In our tests on five, that gap lay from 1.5 eV under the measured edge of absorption to 0.3 above it.", "The remaining notes are on the crystal's structure and ground state.", "Nearly all the compounds of Fr from which the hull is built are copies of like elements' compounds, so a missing competing phase is likelier than usual.", "The gap of a halide in r²SCAN+rVV10 is typically 25 to 35% too narrow, by our tests.", "With spin–orbit coupling a gap in r²SCAN+rVV10 is usually too narrow, so it needn't be nearer the real one than the gap without."], "caution": "Some of these results are doubtful; see the notes after them.", "structure": {"cell": {"a": 7.303}, "sites": [["Fr", "1a", 0, 0, 0], ["Fr", "3c", 0, 0.5, 0.5], ["Br", "3d", 0.5, 0, 0], ["Cl", "1b", 0.5, 0.5, 0.5]], "relaxed_in": "r²SCAN+rVV10", "starting_structure": "a guess, made by putting other elements into another crystal's structure, with its cell estimated from like compounds, by learned potentials and a fit to DFT's volumes"}, "values": {"refractive_index_at_long_wavelengths": 1.64, "electronic_permittivity": 2.7, "refractive_index_at_589_nm": 1.67, "abbe_number": 38, "onset_of_direct_absorption_at_1_per_μm_eV": 5.18, "onset_above_band_gap_eV": 0.11, "onset_of_direct_absorption_at_10_per_μm_eV": 6.04, "direct_absorption_at_589_nm_per_μm": 0, "efficiency_of_an_ideal_solar_cell_0.5_μm_thick_by_direct_absorption_percent": 0.0}, "ground_state": {"method": "r²SCAN+rVV10", "program": "dft", "energy_above_hull_meV_per_atom": 59, "magnetic_order": "none"}, "notes_on_the_results": {"notes": ["Every transition is moved up by 0.69 eV, which makes the least direct gap 5.07 eV, as in HSE06. That is also its band gap.", "The transition across r²SCAN+rVV10's least direct gap, at Γ, is weak: its Kane energy 2|p|²/m is 0.07 eV, as a mean over polarisations. That is summed over the 3 transitions within about 0.03 eV of the lowest. The first transition at that point whose mean Kane energy is 1 eV or more lies 0.08 eV higher.", "Up to 12 eV, the mean ε₂, smoothed by 0.1 eV, has peaks of 2.6 at 7.9 eV and 3.6 at 9.5 eV.", "Spin–orbit coupling, which is left out, narrows the least direct gap by 0.29 eV, and may move the onsets by as much."]}, "run_times": {"this_property": ["HSE06 single point with band energies (8 atoms, 3×3×3 k-mesh, bands at 2 k-points): 8 s on 16 vCPUs (AMD EPYC).", "r²SCAN+rVV10 single point with independent-particle optics, 2 runs (8 atoms, 54 k-points): 16 s (1 k-point for the optics, 29 empty bands) and 2.7 min (64 empty bands, k·p interpolation between the k-points) on 4 vCPUs (AMD EPYC).", "Together these used 14 vCPU-minutes."]}}